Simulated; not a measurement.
{"formula": "ScTaS4", "space_group": "P2/m", "property": "Seebeck coefficient against doping and temperature", "of": {"carriers": "holes"}, "method": {"name": "Boltzmann equation at a constant relaxation time, on HSE06's bands with spin–orbit coupling, as our own script fitted them to its levels and r²SCAN's", "program": "The DFT code and BoltzTraP2 26.3.1", "known_error": "In our tests on 16 doped crystals with gaps under 1 eV in r²SCAN, it missed 66 measured coefficients by 20 μV/K in the median, and nine in ten by under 70."}, "notes": ["BoltzTraP2 interpolated the bands from 490 k-points that symmetry leaves distinct, and misses further points near the edges by about 1 meV.", "Each mass is that of one parabolic band with as many holes and the same conductivity or Seebeck coefficient. Those are of the holes alone, and count the undoped crystal's own among them.", "The values without an axis are for grains of all orientations side by side. In so low a symmetry the axes are the conductivity's principal ones, which are found anew at each doping and temperature.", "While one sign of carrier conducts, the coefficient depends on how the relaxation time changes with energy, and not on its length. The second set of values has scattering in proportion to the density of states, which in doped crystals missed measurements by more, nearly always falling short, and sometimes had the wrong sign.", "The highest power factor is sought among the dopings of 10¹⁷ to 10²¹ per cm³ that give the coefficient the carriers' own sign, and leave the Fermi level within 0.5 eV of the gap.", "Doping only moves the Fermi level in the static crystal's bands, which is crude at 10²¹ per cm³. Phonon drag and polarons are left out, and whether the crystal can be so doped or so heated isn't calculated."], "caution": "The crystal's structure or ground state is in some doubt; see the notes after the results.", "values": {"net_doping_per_cm3": [1e+18, 1e+19, 1e+20, 1e+21], "seebeck_coefficient_microvolt_per_K": {"300 K": [547, 352, 172, 44], "600 K": [606, 442, 249, 87], "900 K": [16, 407, 297, 122]}, "seebeck_coefficient_with_scattering_by_density_of_states_microvolt_per_K": {"300 K": [420, 238, 121, 22], "600 K": [536, 373, 195, 51], "900 K": [-17, 348, 242, 78]}, "seebeck_coefficient_by_axis_microvolt_per_K": {"best conducting": {"300 K": [551, 354, 162, 29], "600 K": [618, 423, 227, 62], "900 K": [-313, 457, 269, 92]}, "second": {"300 K": [532, 342, 184, 49], "600 K": [545, 456, 266, 95], "900 K": [526, 271, 311, 132]}, "third": {"300 K": [556, 364, 195, 61], "600 K": [668, 476, 283, 115], "900 K": [549, 520, 336, 152]}}, "conductivity_over_relaxation_time_1e18_per_ohm_m_s": {"300 K": [0.045, 0.45, 4.4, 40], "600 K": [0.044, 0.43, 4.3, 39], "900 K": [0.23, 0.47, 4.1, 38]}, "conductivity_over_relaxation_time_by_axis_1e18_per_ohm_m_s": {"best conducting": {"300 K": [0.079, 0.79, 7.8, 51], "600 K": [0.071, 0.7, 6.7, 48], "900 K": [0.43, 0.63, 5.8, 44]}, "second": {"300 K": [0.036, 0.35, 3.2, 40], "600 K": [0.038, 0.35, 3.6, 39], "900 K": [0.19, 0.48, 3.7, 38]}, "third": {"300 K": [0.021, 0.2, 2.0, 30], "600 K": [0.024, 0.24, 2.5, 32], "900 K": [0.088, 0.29, 2.8, 33]}}, "undoped_seebeck_coefficient_microvolt_per_K": {"600 K": -138, "900 K": -90}, "undoped_seebeck_coefficient_with_scattering_by_density_of_states_microvolt_per_K": {"600 K": -138, "900 K": -113}, "undoped_seebeck_coefficient_by_axis_microvolt_per_K": {"best conducting": {"600 K": -541, "900 K": -381}, "second": {"600 K": 677, "900 K": 522}, "third": {"600 K": 586, "900 K": 529}}, "undoped_conductivity_over_relaxation_time_1e18_per_ohm_m_s": {"600 K": 0.013, "900 K": 0.24}, "undoped_conductivity_over_relaxation_time_by_axis_1e18_per_ohm_m_s": {"best conducting": {"600 K": 0.025, "900 K": 0.48}, "second": {"600 K": 0.0093, "900 K": 0.15}, "third": {"600 K": 0.0035, "900 K": 0.074}}, "undoped_carriers_of_each_sign_per_cm3": {"600 K": 1.2e+17, "900 K": 2.4e+18}, "fermi_level_below_the_valence_band_top_eV": {"300 K": [-0.08, -0.02, 0.05, 0.24], "600 K": [-0.24, -0.12, 0.01, 0.23], "900 K": [-0.33, -0.23, -0.05, 0.21]}, "conductivity_mass_in_electron_masses": {"300 K": [0.62, 0.63, 0.65, 0.7], "600 K": [0.66, 0.66, 0.66, 0.71], "900 K": [0.68, 0.68, 0.69, 0.74]}, "seebeck_mass_in_electron_masses": {"300 K": [1.5, 1.5, 1.6, 1.5], "600 K": [1.6, 1.6, 1.6, 1.5], "900 K": [1.5, 1.5, 1.5, 1.5]}, "highest_power_factor_over_relaxation_time_1e10_W_per_m_K2_s": {"300 K": 13, "600 K": 34, "900 K": 58}, "doping_at_that_power_factor_per_cm3": {"300 K": 2e+20, "600 K": 4e+20, "900 K": 7e+20}, "seebeck_coefficient_at_that_power_factor_microvolt_per_K": {"300 K": 140, "600 K": 145, "900 K": 142}, "gap_of_these_bands_eV": 0.7}, "structure": {"cell": {"a": 6.214, "b": 3.538, "c": 5.781, "beta": 90.02}, "sites": [["Sc", "1a", 0, 0, 0], ["Ta", "1e", 0.5, 0.5, 0], ["S", "2m", 0.3451, 0, 0.2476], ["S", "2n", 0.1837, 0.5, 0.755]], "relaxed_in": "r²SCAN+rVV10", "starting_structure": "a calculated one from the Alexandria database"}, "ground_state": {"method": "r²SCAN+rVV10", "program": "dft", "energy_above_hull_meV_per_atom": 18, "magnetic_order": "none"}, "notes_on_the_results": {"notes": ["The bands are r²SCAN's, corrected by a fit to HSE06's own levels at 68 k-points. Near the edges the fit misses a point that is left out of it by about 2 meV, on average.", "The bands have a gap of 0.70 eV, against a gap of 0.30 eV in r²SCAN with spin–orbit coupling.", "Within 0.3 eV of their top, the valence bands have maxima at Γ (one valley), at Γ (one valley, 0.07 eV lower) and at Γ (one valley, 0.26 eV lower).", "The undoped crystal's own electrons and holes change the coefficient by 10 μV/K or more up to 10¹⁸ per cm³ at 600 K and up to 10¹⁹ at 900 K, and the second set's often at heavier doping and lower temperature too. Those values hang on the gap, and on giving electrons and holes the same relaxation time.", "The undoped values hang on the gap, and the coefficient above all on the assumption that electrons and holes have the same relaxation time. At 300 K the gap is too wide for the sums to give them.", "The remaining notes are on the crystal's structure and ground state.", "In r²SCAN+rVV10, a gap as narrow as this crystal's is often half the real one, or less."]}, "run_times": {"this_property": ["r²SCAN single point, 2 runs (6 atoms): 7 s (72 k-points) and 12 s (288 k-points) on 4 vCPUs (AMD EPYC).", "r²SCAN single point with band energies (6 atoms, 168 k-points, bands at 288 k-points): 7 s on 16 vCPUs (AMD EPYC).", "r²SCAN single point with band energies, 2 runs (6 atoms, 168 k-points): 11 s (bands at 10 k-points) and 12 s (bands at 51 k-points) on 4 vCPUs (AMD EPYC).", "r²SCAN+SOC single point with band energies, 5 runs (6 atoms, 144 k-points): from 6 s (bands at 11 k-points) to 23 s (bands at 183 k-points) on 16 vCPUs, summing to 73 s.", "Gaussian-process model of a hybrid's correction to the bands, 3 runs: 1 to 2 s each on 4 vCPUs (Intel Xeon), summing to 4 s.", "HSE06+SOC single point with band energies, 2 runs (6 atoms, 54 k-points, light settings): 33 s (bands at 20 k-points) and 78 s (bands at 28 k-points) on 16 vCPUs.", "BoltzTraP2, band interpolation and Boltzmann transport (6 atoms, 5 bands, 490 irreducible k-points): 5 s on 4 vCPUs (Intel Xeon).", "BoltzTraP2, band interpolation and search for valleys (6 atoms, 5 bands, 490 irreducible k-points): 5 s on 4 vCPUs (Intel Xeon).", "Together these used 55 vCPU-minutes."]}}